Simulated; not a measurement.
{"property": "core-level binding energies and their shifts (XPS)", "surface": "amorphous Al₂O₃ with 7.2 OH per nm²", "species": "Ta(NMe2)5 (pentakis(dimethylamido)tantalum), after a reaction on the surface. It has become C10H31N5Ta (with H from the slab, bonded to the surface's O). Within the slab 1 Al–O and 1 O–H bonds opened and 1 Al–O bond formed.", "structure_from": "r²SCAN+rVV10 in our DFT code relaxed it, after a search with a learned potential. That search was for the whole adsorbate and met this product on the way, so other products may lie lower, and the barrier to it wasn't calculated. In that functional it lies at -1.97 eV from the clean slab and the free adsorbate.", "series": ["Core levels of the products of the adsorption of compounds of Ta on amorphous Al₂O₃ with 7.2 OH per nm², changing the ligands", "Core levels of the products of the adsorption of Ta(NMe2)5 on hydroxylated amorphous oxides, changing the oxide"], "slab": "The slab was cut from a glass that the learned potential PET-MAD-S 1.6 quenched from the melt, and that r²SCAN+rVV10 relaxed to zero stress. Its lower part is held, and carries three split water molecules. That potential placed the water, and annealed the slab, and r²SCAN+rVV10 then chose among several forms. The cell holds 2 copies of that patch, and the counts and areas in its description are for one. Here its cell has 72 Al, 122 O, 58 H, Ta, 10 C and 5 N in all, on 2.22 nm², which makes 0.45 of the added species per nm². This is one patch of 1.1 nm² of one glass, whose sites differ from each other and from other patches'. The clean face is metastable, as a rearranged form of a slab of 111 atoms lies about 1.0 eV lower in r²SCAN+rVV10.", "definition": "A binding energy is the energy that takes one electron out of that atom's core shell, with the other electrons relaxed and the nuclei held, as in the main line of an X-ray photoelectron spectrum (XPS). It counts from the clean face's vacuum level, with the substrate's own lines held where they are on the clean face, as spectra are aligned in practice. A measured spectrum counts from the sample's Fermi level, and so lies several eV lower, so it's the distances between the lines here, the substrate's included, that compare with one. A shift is this line less the other, so that a positive one is a higher binding energy. Its initial-state part is the change in the depth of the shell's Kohn–Sham level without a hole, and its final-state part is the rest, which is negative where the hole is better screened. Satellites, multiplets and vibrations are left out.", "method": "Plane-wave PAW DFT in VASP 6.6.1, in r²SCAN, HSE06 and PBEsol, all on that one structure, with a cutoff of 450 eV, real-space projectors, Gaussian smearing of 0.05 eV, the Γ point, and the Coulomb kernel cut off across the vacuum. The PAW files are Al_GW, O, H, Ta_pv, C and N_GW. Each energy is the difference of two self-consistent total energies, with and without the hole (ΔSCF). The hole is spherical and has no spin, and the rest of the core is frozen. The runs have no spin. The electron leaves the slab. Our own classical correction turns the thin slab, with a hole in every cell, into a thick solid with one hole. It treats the hole as a charge in a layered dielectric (after Komsa and Pasquarello, Phys. Rev. Lett. 110, 095505, 2013), whose permittivity is the slab's own answer to a field in r²SCAN. With a hole the bands' fillings are held, with few or no empty bands, so VASP's warnings of too few bands and of their order are expected. The energy is minimised until a step gains under 3 meV, or for at most 16 steps (twice, if those still gain over 30), in PBEsol from the ground state's orbitals, and then in each other functional from the last one's. That aims at the state which grows out of the ground state, though where the hole pulls an empty level down, electrons can drift into it. Charges are Bader's, from critic2, and count the hole's own. They're only a rough guide to a shift, since a hole makes its atom's basin swell, and the border between two atoms of one element moves easily. So a species' gain of Bader electrons overstates what the hole draws from the slab, most of all where its atom is bonded to the surface. A bond here is a distance within about 0.4 Å of the sum of two covalent radii.", "scale": "The calculation gives only differences, so each functional is made to match one measured line of each element, which no shift depends on: Ta 4f7/2 at 21.6 eV from the Fermi level in tantalum (as given by the X-Ray Data Booklet), with HSE06 made to match r²SCAN on TaCl5 gas instead; N 1s at 405.52 eV in NH3 gas (as given by Jana and Herbert, 2023); C 1s at 290.84 eV in CH4 gas (as given by Wang and Chong, 2025); O 1s at 539.9 eV in H2O gas (as given by Ozaki et al., 2016); Al 2p3/2 at 72.7 eV from the Fermi level in aluminium (as given by Preobrajenski et al., 2021), with HSE06 made to match r²SCAN on AlCl3 gas instead. ", "known_errors": "Our lab check was on OH, water and small molecules on oxides, half of them on TiO₂. r²SCAN missed 14 measured shifts between two lines of one element in one sample by 0.30 eV on average, or 11% of their mean size (HSE06 by 0.31 eV and PBEsol by 0.29 eV), and by 1.1 at most, and had the right sign in 14 of the 14 of 0.2 eV or more. It missed 4 distances between lines of unlike elements by 0.34 eV on average, or 0.16% (HSE06 by 0.26 eV and PBEsol by 0.53 eV), and by 0.5 at most. That met our own marks. It had no case like this one, with such a species on this sort of substrate, so these values' errors may be larger. A transition metal's own line in a compound is less sure: r²SCAN missed 6 measured shifts of Ti, Cr, Fe and Co between gases by 0.45 eV on average, or 18% (HSE06 by 0.30 eV). The scale of Ta and Al is set in a metallic crystal, and carries over to other materials less well. On such scales r²SCAN's binding energies of gases were off from measurements by -0.1 to +0.1 eV for Sn, -1.2 to -0.3 eV for Ti, -1.1 to -0.3 eV for Cr, +0.3 to +0.4 eV for Fe and +0.2 to +0.9 eV for Co (at most 0.3%), and no other element was tested. A distance between such a line and another element's has that error too, and shifts between like compounds should be surer. On the molecules by which we chose the PAW files, r²SCAN's shifts differed on average from those of all-electron PySCF, whose whole core relaxes, by 0.19 eV for Ta (6%; 3 molecules; 0.07 eV in the final-state part alone), 0.04 eV for N (1%; 8 molecules; 0.02 eV in the final-state part alone), 0.05 eV for C (1%; 10 molecules; 0.03 eV in the final-state part alone), 0.03 eV for O (2%; 8 molecules; 0.05 eV in the final-state part alone) and 0.15 eV for Al (6%; 6 molecules; 0.09 eV in the final-state part alone). In tests on a few insulators and semiconductors, a line moved by 0.03 eV on average and 0.16 at most with the holes twice as far apart, at the same coverage (21 holes, in PBEsol); by 0.03 eV on average and 0.10 at most with a thicker slab (9 holes, in PBEsol); by 0.01 eV on average and 0.08 at most with a finer k-mesh (15 holes, in PBEsol); by 0.03 eV on average and 0.13 at most with a cutoff of 600 eV and exact projectors (9 holes, in r²SCAN). Between our thin slabs of one compound, the distance of the substrate's own lines from each other varies by up to about 0.4 eV (0.7 in SrTiO₃). No shift of a surface species from a free molecule was checked against measurements, and such a one also has the error of the face's vacuum level. The lines are for this coverage, and include the field of the species in the other cells. In three PBEsol tests outside metals, a quarter of the coverage moved a line by 0.14 to 0.37 eV, or 14 to 27% of the species' change to the vacuum level. A line also depends on its structure: bonds 0.02 Å shorter moved one molecule's Hf 4f by 0.22 eV.", "not_calculated": "The lines of 1 further sort of atom in or beside the species.", "substrate": {"about": "Its own lines are of a hole on one atom near the clean slab's middle, which is only 5 Å under its outermost atoms, moved by their initial-state shifts to the mean of that element's atoms there.", "binding_energy_eV": {"Al 2p3/2": {"r²SCAN": 79.2, "HSE06": 79.16, "PBEsol": 78.93}, "O 1s": {"r²SCAN": 536.03, "HSE06": 535.99, "PBEsol": 536.04}}, "standard_deviation_of_those_atoms'_levels_in_r²SCAN_eV": {"Al": 0.38, "O": 0.44}, "electronic_permittivity_in_the_slab's_middle_in_r²SCAN": 2.8, "change_of_the_vacuum_level_from_the_clean_face's_in_r²SCAN_eV": -0.48}, "lines": [{"line": "Ta 4f7/2", "atom": "Ta1", "which_is": "Ta in C10H31N5Ta, bonded to 5 N, and to O of the surface", "atoms_like_it_with_itself": 1, "bond_lengths_ang": {"N": [2.01, 2.02, 2.04, 2.05, 2.32], "surface O": [2.19]}, "height_over_the_clean_face's_outermost_heavy_atom_ang": 1.6, "binding_energy_eV": {"r²SCAN": 29.85, "HSE06": 29.84, "PBEsol": 29.28}, "shifts": [{"from": "free Ta(NMe2)5's Ta bonded to 5 N", "eV": {"r²SCAN": 0.47, "HSE06": 0.5, "PBEsol": 0.38}, "initial-state_part_in_r²SCAN_eV": 1.11, "final-state_part_in_r²SCAN_eV": -0.64}], "in_r²SCAN": {"bader_charge_without_and_with_the_hole_e": [2.65, 2.35], "species'_gain_of_bader_electrons_with_the_hole": 0.13, "correction_for_the_hole's_images_already_included_eV": 1.97}}, {"line": "N 1s", "atom": "N2", "which_is": "N in C10H31N5Ta, bonded to H, 2 C and Ta", "atoms_like_it_with_itself": 1, "bond_lengths_ang": {"H": [1.03], "C": [1.48, 1.48], "Ta": [2.32]}, "hydrogen_bonds": ["donated to O, 1.89 Å from the H"], "height_over_the_clean_face's_outermost_heavy_atom_ang": 0.8, "binding_energy_eV": {"r²SCAN": 404.52, "HSE06": 404.61, "PBEsol": 404.55}, "shifts": [{"from": "free Ta(NMe2)5's N bonded to 2 C and Ta (the mean of 5 such atoms, at 402.88 eV in r²SCAN, which lie from 402.74 to 403.32)", "eV": {"r²SCAN": 1.64, "HSE06": 1.67, "PBEsol": 1.49}, "initial-state_part_in_r²SCAN_eV": 1.77, "final-state_part_in_r²SCAN_eV": -0.13}], "in_r²SCAN": {"bader_charge_without_and_with_the_hole_e": [-1.23, -1.23], "species'_gain_of_bader_electrons_with_the_hole": 0.1, "correction_for_the_hole's_images_already_included_eV": 1.9}}, {"line": "C 1s", "atom": "C3", "which_is": "C in C10H31N5Ta, bonded to 3 H and N", "atoms_like_it_with_itself": 10, "bond_lengths_ang": {"H": [1.09, 1.1, 1.1], "N": [1.45]}, "height_over_the_clean_face's_outermost_heavy_atom_ang": 2.4, "binding_energy_eV": {"r²SCAN": 290.64, "HSE06": 290.67, "PBEsol": 290.59}, "shifts": [{"from": "free Ta(NMe2)5's C bonded to 3 H and N", "eV": {"r²SCAN": -0.03, "HSE06": -0.02, "PBEsol": -0.06}, "initial-state_part_in_r²SCAN_eV": 0.58, "final-state_part_in_r²SCAN_eV": -0.61}], "in_r²SCAN": {"bader_charge_without_and_with_the_hole_e": [0.32, -0.72], "species'_gain_of_bader_electrons_with_the_hole": 0.07, "range_of_the_like_atoms'_initial-state_shifts_from_this_one_eV": [-0.26, 0.28], "correction_for_the_hole's_images_already_included_eV": 2.0}}, {"line": "N 1s", "atom": "N4", "which_is": "N in C10H31N5Ta, bonded to 2 C and Ta", "atoms_like_it_with_itself": 4, "bond_lengths_ang": {"C": [1.45, 1.45], "Ta": [2.02]}, "height_over_the_clean_face's_outermost_heavy_atom_ang": 1.6, "binding_energy_eV": {"r²SCAN": 402.9, "HSE06": 402.95, "PBEsol": 403.02}, "shifts": [{"from": "free Ta(NMe2)5's N bonded to 2 C and Ta (the mean of 5 such atoms, at 402.88 eV in r²SCAN, which lie from 402.74 to 403.32)", "eV": {"r²SCAN": 0.02, "HSE06": 0.01, "PBEsol": -0.04}, "initial-state_part_in_r²SCAN_eV": 0.68, "final-state_part_in_r²SCAN_eV": -0.66}], "in_r²SCAN": {"bader_charge_without_and_with_the_hole_e": [-1.29, -1.19], "species'_gain_of_bader_electrons_with_the_hole": 0.08, "range_of_the_like_atoms'_initial-state_shifts_from_this_one_eV": [-0.19, 0.19], "correction_for_the_hole's_images_already_included_eV": 1.96}}, {"line": "O 1s", "atom": "O5", "which_is": "surface O bonded to H and Al, and to Ta of the species", "atoms_like_it_with_itself": 1, "bond_lengths_ang": {"H": [0.97], "Al": [1.93], "species Ta": [2.19]}, "height_over_the_clean_face's_outermost_heavy_atom_ang": -0.6, "binding_energy_eV": {"r²SCAN": 536.82, "HSE06": 536.8, "PBEsol": 536.77}, "shifts": [{"from": "the substrate's own line", "eV": {"r²SCAN": 0.78, "HSE06": 0.81, "PBEsol": 0.73}, "initial-state_part_in_r²SCAN_eV": 0.62, "final-state_part_in_r²SCAN_eV": 0.16}], "in_r²SCAN": {"bader_charge_without_and_with_the_hole_e": [-1.4, null], "correction_for_the_hole's_images_already_included_eV": 1.85}}, {"line": "Al 2p3/2", "atom": "Al6", "which_is": "surface Al bonded to 5 O", "atoms_like_it_with_itself": 1, "bond_lengths_ang": {"O": [1.77, 1.78, 1.85, 1.92, 2.04]}, "height_over_the_clean_face's_outermost_heavy_atom_ang": -2.0, "binding_energy_eV": {"r²SCAN": 79.59, "HSE06": 79.55, "PBEsol": 79.34}, "shifts": [{"from": "the substrate's own line", "eV": {"r²SCAN": 0.39, "HSE06": 0.4, "PBEsol": 0.4}, "initial-state_part_in_r²SCAN_eV": 0.15, "final-state_part_in_r²SCAN_eV": 0.24}], "in_r²SCAN": {"bader_charge_without_and_with_the_hole_e": [2.5, 2.96], "correction_for_the_hole's_images_already_included_eV": 1.71}}, {"line": "O 1s", "atom": "O7", "which_is": "surface O bonded to 2 Al", "atoms_like_it_with_itself": 1, "bond_lengths_ang": {"Al": [1.73, 1.75]}, "hydrogen_bonds": ["accepted from N, 1.89 Å from the H"], "height_over_the_clean_face's_outermost_heavy_atom_ang": -1.9, "binding_energy_eV": {"r²SCAN": 534.75, "HSE06": 534.69, "PBEsol": 534.85}, "shifts": [{"from": "the substrate's own line", "eV": {"r²SCAN": -1.28, "HSE06": -1.3, "PBEsol": -1.19}, "initial-state_part_in_r²SCAN_eV": -1.09, "final-state_part_in_r²SCAN_eV": -0.19}], "in_r²SCAN": {"bader_charge_without_and_with_the_hole_e": [-1.6, -0.9], "correction_for_the_hole's_images_already_included_eV": 1.73}}, {"line": "O 1s", "atom": "O8", "which_is": "surface O bonded to 3 Al", "atoms_like_it_with_itself": 1, "bond_lengths_ang": {"Al": [1.75, 1.77, 2.04]}, "height_over_the_clean_face's_outermost_heavy_atom_ang": -3.3, "binding_energy_eV": {"r²SCAN": 536.61, "HSE06": 536.56, "PBEsol": 536.61}, "shifts": [{"from": "the substrate's own line", "eV": {"r²SCAN": 0.58, "HSE06": 0.57, "PBEsol": 0.57}, "initial-state_part_in_r²SCAN_eV": 0.62, "final-state_part_in_r²SCAN_eV": -0.04}], "in_r²SCAN": {"bader_charge_without_and_with_the_hole_e": [-1.66, -0.94], "correction_for_the_hole's_images_already_included_eV": 1.66}}], "agreement_of_the_functionals": {"shifts_whose_sign_they_agree_on": 6, "shifts_whose_sign_they_disagree_on": 0, "other_shifts_within_0.1_eV_of_zero_in_one_or_more": 2, "their_mean_span": "0.08 eV, or 12% of the shifts' mean size"}, "clean_face's_top_atoms'_binding_energies_in_r²SCAN_eV": ["O bonded to H and 2 Al, 1.3 Å deep: 537.32", "O bonded to H and 2 Al, 2.4 Å deep: 537.54", "Al bonded to 5 O, 1.4 Å deep: 79.40", "Al bonded to 5 O, 3.2 Å deep: 79.84", "O bonded to H and Al, 0.0 Å deep: 536.31", "O bonded to H and Al, 0.5 Å deep: 537.19", "O bonded to H and 3 Al, 2.9 Å deep: 537.35", "Al bonded to 6 O, 2.8 Å deep: 79.67", "O bonded to 3 Al, 2.8 Å deep: 535.97", "O bonded to 3 Al, 2.8 Å deep: 536.76", "Al bonded to 4 O, 3.0 Å deep: 79.31", "O bonded to 2 Al, 2.5 Å deep: 535.84"], "structure": {"about": "In Å, with z along the outward normal. The atoms with lines are numbered, and the rest of the species and the slab's nearest atoms follow.", "cell_ang": [[14.947, 0.0, 0.0], [-0.473, 14.837, 0.0], [0.0, 0.0, 27.0]], "atoms": ["Ta1 0.00 0.00 0.00", "N2 1.90 1.05 -0.83", "C3 2.18 -2.16 0.75", "N4 -1.81 -0.89 -0.05", "O5 -0.09 -0.16 -2.19", "Al6 5.54 2.51 -3.59", "O7 1.36 1.74 -3.57", "O8 4.10 3.10 -4.91", "H 1.60 1.48 -1.71", "C 2.41 2.13 0.04", "C 3.04 0.19 -1.24", "H 3.24 2.64 -0.45", "H 1.62 2.84 0.24", "H 2.75 1.70 0.98", "H 2.67 -0.65 -1.83", "H 3.57 -0.18 -0.37", "H 3.74 0.77 -1.85", "C -1.89 2.23 0.81", "N -0.85 1.85 -0.13", "C -0.69 2.90 -1.11", "H -1.64 3.16 1.34", "H -2.05 1.44 1.56", "H -2.84 2.40 0.29", "H 0.03 2.64 -1.88", "H -0.37 3.85 -0.65", "H -1.65 3.11 -1.61", "C 0.60 -2.92 -0.84", "N 0.97 -1.81 0.02", "H -0.33 -2.73 -1.37", "H 0.46 -3.84 -0.25", "H 1.40 -3.14 -1.57", "H 2.02 -3.04 1.38", "H 2.51 -1.34 1.38", "H 3.00 -2.41 0.06", "C 0.54 1.46 2.69", "N 0.38 0.21 1.97", "C 0.38 -0.87 2.94", "H 0.47 2.32 2.02", "H 1.52 1.50 3.19", "H -0.22 1.57 3.47", "H -0.45 -0.74 3.65", "H 0.27 -1.84 2.45", "H 1.31 -0.88 3.52", "C -2.16 -2.11 0.67", "C -2.96 -0.39 -0.77", "H -1.30 -2.53 1.17", "H -2.93 -1.90 1.42", "H -2.57 -2.86 -0.02", "H -3.33 -1.16 -1.48", "H -3.79 -0.17 -0.09", "H -2.72 0.51 -1.33", "H -0.90 -0.68 -2.28", "Al 1.57 3.32 -4.25", "Al 3.25 2.02 -5.99", "Al 0.38 0.36 -3.98", "Al 4.91 4.67 -5.09", "O 4.56 3.09 -2.25", "O 5.42 0.77 -4.00", "O 6.32 4.08 -4.16", "O 7.14 1.81 -2.78", "H 1.07 -1.67 -3.08", "H 5.04 3.33 -1.46", "H -1.52 5.73 -1.44", "H 0.67 -5.45 -2.00", "H -4.12 -3.20 -2.58", "O 0.93 -1.53 -4.02", "H -2.91 -5.02 -1.40", "O -1.37 1.11 -4.07", "O -2.67 -4.42 -2.11", "H 3.19 4.07 -2.66", "H 7.89 2.25 -2.39", "O -2.99 -1.42 -4.11", "O -0.06 3.96 -4.35", "O 1.64 2.80 -6.12", "O -4.94 -2.83 -2.98"]}, "run_times": ["the ground state of a slab in VASP, in PBEsol and then r²SCAN and then HSE06, with its answer to a field (268 atoms): 6,470 s on 16 vCPUs (AMD EPYC).", "a core hole of a slab in VASP, in PBEsol and then r²SCAN and then HSE06, 8 runs (268 atoms): 2,316 to 4,372 s each on 16 vCPUs (AMD EPYC, Intel Xeon)."]}